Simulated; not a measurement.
{"material": "Pb(001) on V-ended VB₂(0001) (aluminium diboride structure)", "family": "metal films on borides", "design": {"metal": "Pb(001)", "substrate": "VB2(0001):V"}, "interface": "Pb(001) on V-ended VB₂(0001) (aluminium diboride structure)", "metal_structure": "fcc", "model": "A clean film on a clean face, at 0 K. It is strained to a common cell with at least six of its atoms to a layer, and never to a smaller one or a multiple of that, even where the two lattices match, so it usually meets the face at many different sites. The work of adhesion is the work to part them, or twice the metal's surface energy if that is less. The contact angle follows from it by the Young–Dupré equation.", "method": "r²SCAN+rVV10 with PAW at 450 eV, in the DFT code. The learned potential PET-MAD searched for the face's reconstruction and the film's placing, and DFT relaxed the lowest that it found, with the ceramic's lower half held and the film's outer layers rigid. There is no dipole correction. Each material's crystal and surface energy, and an insulator's band edges, were calculated once beforehand, and aren't among this design's timed runs.", "check_against_measurements": {"summary": "The work of adhesion was compared with published wetting, mostly read at second hand (Samsonov 1973, Passerone 2006 and 2007, and others). Nearly all is of liquid drops, whose works were divided by 0.78, the median ratio of the liquids' measured tensions to the calculated surface energies. On 18 pairs, changes were 1.21 J/m² off, against 1.36 for predicting none. All 18 were calculated to wet fully, though 13 were measured at over 90°, perhaps on oxidised faces. Each value is then twice the metal's surface energy, whatever the substrate. With one disputed pair, Cu on TiB₂, the method is no better than predicting no change. The height is unchecked. Those pairs are all on TiB₂, ZrB₂ and HfB₂, so the other borides are unchecked, as are films of Sb, Bi and compounds.", "properties": {"work of adhesion": {"bar": "missed, with an error in a change of 1.21 J/m² where at most 0.45 was allowed, and 55% of signs right where 80% were needed", "least_change_taken_as_resolved": "1.3 J/m²"}}}, "work_of_adhesion_J_per_m2": 0.93, "work_to_part_J_per_m2": 2.66, "work_to_part_before_sides_relax_J_per_m2": 3.03, "work_to_part_by_PET_MAD_J_per_m2": 2.47, "given_back_as_sides_relax_J_per_m2": {"film": 0.35, "ceramic": 0.02}, "contact_angle_degrees": 0, "metal_surface_energy_J_per_m2": 0.47, "ceramic_surface_energy_mean_of_both_faces_J_per_m2": 3.79, "first_layer_above_highest_ceramic_atom_angstrom": 2.31, "first_layer_to_nearest_ceramic_atom": {"Pb–B": {"least_angstrom": 3.69, "mean_angstrom": 3.72, "film_atoms": 7, "film_atoms_near_the_least": 7, "near_means_within_angstrom": 0.35}, "Pb–V": {"least_angstrom": 2.74, "mean_angstrom": 2.76, "film_atoms": 7, "film_atoms_near_the_least": 7, "near_means_within_angstrom": 0.35}}, "in_the_top_angstrom_of_a_cell_of_the_bare_face": "1 V", "area_angstrom2": 84.8, "film_principal_strains": [0.0431, -0.0536], "angle_as_laid_between_film_shortest_in_plane_bond_and_face_shortest_repeat_degrees": 12.2, "k_mesh": [5, 2, 1], "structure_relaxed_by_PET_MAD": {"cell_angstrom": [[0.0, 5.167, 0.0], [-16.409, -2.584, 0.0], [0.0, 0.0, 28.76]], "elements": ["B", "B", "B", "B", "B", "B", "B", "B", "B", "B", "B", "B", "B", "B", "B", "B", "B", "B", "B", "B", "B", "B", "V", "V", "V", "V", "V", "V", "V", "V", "V", "V", "V", "B", "B", "B", "B", "B", "B", "B", "B", "B", "B", "B", "B", "B", "B", "B", "B", "B", "B", "B", "B", "B", "B", "V", "V", "V", "V", "V", "V", "V", "V", "V", "V", "V", "B", "B", "B", "B", "B", "B", "B", "B", "B", "B", "B", "B", "B", "B", "B", "B", "B", "B", "B", "B", "B", "B", "V", "V", "V", "V", "V", "V", "V", "V", "V", "V", "V", "Pb", "Pb", "Pb", "Pb", "Pb", "Pb", "Pb", "Pb", "Pb", "Pb", "Pb", "Pb", "Pb", "Pb", "Pb", "Pb", "Pb", "Pb", "Pb", "Pb", "Pb", "Pb", "Pb", "Pb", "Pb", "Pb", "Pb", "Pb"], "positions_angstrom": [[-14.917, 1.723, 5.5], [-11.934, 1.723, 5.5], [-13.425, -0.861, 5.5], [-8.95, 1.723, 5.5], [-10.442, -0.861, 5.5], [-5.967, 1.723, 5.5], [-7.458, -0.861, 5.5], [-2.983, 1.723, 5.5], [-4.475, 4.307, 5.5], [0.0, 1.723, 5.5], [-1.492, 4.307, 5.5], [-13.425, 0.862, 5.5], [-10.442, 0.862, 5.5], [-11.934, -1.722, 5.5], [-7.458, 0.862, 5.5], [-8.95, 3.446, 5.5], [-4.475, 0.862, 5.5], [-5.967, 3.446, 5.5], [-1.492, 0.862, 5.5], [-2.983, 3.446, 5.5], [-14.917, -1.722, 5.5], [-16.409, 0.862, 5.5], [-14.917, 0.0, 7.028], [-11.934, 0.0, 7.028], [-13.426, 2.584, 7.028], [-8.95, 0.0, 7.028], [-10.442, 2.584, 7.028], [-5.967, 0.0, 7.028], [-7.459, 2.584, 7.028], [-2.984, 0.0, 7.028], [-4.475, 2.584, 7.028], [-0.0, 0.0, 7.028], [-1.492, 2.584, 7.028], [-14.917, 1.722, 8.507], [-11.934, 1.722, 8.507], [-13.425, -0.861, 8.507], [-8.95, 1.722, 8.507], [-10.442, -0.861, 8.507], [-5.967, 1.722, 8.507], [-7.458, -0.861, 8.507], [-2.983, 1.722, 8.507], [-4.475, 4.306, 8.507], [0.0, 1.722, 8.507], [-1.492, 4.306, 8.507], [-13.425, 0.861, 8.507], [-10.442, 0.861, 8.507], [-11.934, -1.722, 8.507], [-7.459, 0.861, 8.507], [-8.95, 3.445, 8.507], [-4.475, 0.861, 8.507], [-5.967, 3.445, 8.507], [-1.492, 0.861, 8.507], [-2.983, 3.445, 8.507], [-14.917, -1.722, 8.507], [-0.0, 3.445, 8.507], [-14.917, -0.001, 10.002], [-11.932, 0.002, 10.006], [-13.424, 2.586, 10.002], [-8.951, -0.001, 10.004], [-10.442, 2.586, 10.004], [-5.966, 0.001, 10.001], [-7.459, 2.583, 10.003], [-2.982, 0.002, 10.005], [-4.474, 2.586, 10.004], [-0.0, -0.001, 10.005], [-1.492, 2.584, 10.004], [-14.916, 1.721, 11.535], [-11.933, 1.727, 11.544], [-13.426, -0.857, 11.55], [-8.952, 1.721, 11.541], [-10.44, -0.856, 11.558], [-5.967, 1.726, 11.547], [-7.458, -0.866, 11.532], [-2.983, 1.728, 11.551], [-4.475, 4.312, 11.545], [-0.002, 1.716, 11.536], [-1.491, 4.31, 11.552], [-13.425, 0.864, 11.54], [-10.442, 0.862, 11.549], [-11.933, -1.712, 11.537], [-7.459, 0.861, 11.538], [-8.951, 3.444, 11.551], [-4.476, 0.87, 11.536], [-5.966, 3.446, 11.547], [-1.493, 0.86, 11.556], [-2.982, 3.452, 11.54], [-14.917, -1.724, 11.545], [-0.001, 3.444, 11.543], [-14.934, -0.003, 12.906], [-11.942, 0.014, 12.94], [-13.414, 2.587, 12.903], [-8.922, -0.001, 12.922], [-10.452, 2.583, 12.914], [-5.973, 0.004, 12.898], [-7.466, 2.573, 12.925], [-3.002, 0.005, 12.928], [-4.466, 2.597, 12.924], [0.02, 5.157, 12.936], [-1.483, 2.587, 12.911], [-7.209, 3.99, 15.274], [-4.808, 6.302, 15.272], [-11.83, 3.662, 15.3], [-9.583, 6.455, 15.302], [-16.628, 4.001, 15.302], [-14.227, 6.462, 15.248], [-18.891, 6.366, 15.306], [-6.212, 5.293, 18.053], [-3.865, 2.704, 18.071], [-10.914, 5.329, 18.142], [-8.516, 2.655, 18.08], [-15.543, 5.253, 18.039], [-13.253, 2.716, 18.029], [-17.941, 2.692, 18.156], [-6.272, 2.786, 20.783], [-3.927, 5.369, 20.783], [-10.96, 2.786, 20.783], [-8.616, 5.369, 20.783], [-15.648, 2.786, 20.783], [-13.304, 5.369, 20.783], [-17.992, 5.369, 20.783], [-6.272, 5.369, 23.26], [-3.927, 2.786, 23.26], [-10.96, 5.369, 23.26], [-8.616, 2.786, 23.26], [-15.648, 5.369, 23.26], [-13.304, 2.786, 23.26], [-17.992, 2.786, 23.26]]}, "structure_relaxed_by_DFT": {"cell_angstrom": [[0.0, 5.167, 0.0], [-16.409, -2.584, 0.0], [0.0, 0.0, 28.76]], "elements": ["B", "B", "B", "B", "B", "B", "B", "B", "B", "B", "B", "B", "B", "B", "B", "B", "B", "B", "B", "B", "B", "B", "V", "V", "V", "V", "V", "V", "V", "V", "V", "V", "V", "B", "B", "B", "B", "B", "B", "B", "B", "B", "B", "B", "B", "B", "B", "B", "B", "B", "B", "B", "B", "B", "B", "V", "V", "V", "V", "V", "V", "V", "V", "V", "V", "V", "B", "B", "B", "B", "B", "B", "B", "B", "B", "B", "B", "B", "B", "B", "B", "B", "B", "B", "B", "B", "B", "B", "V", "V", "V", "V", "V", "V", "V", "V", "V", "V", "V", "Pb", "Pb", "Pb", "Pb", "Pb", "Pb", "Pb", "Pb", "Pb", "Pb", "Pb", "Pb", "Pb", "Pb", "Pb", "Pb", "Pb", "Pb", "Pb", "Pb", "Pb", "Pb", "Pb", "Pb", "Pb", "Pb", "Pb", "Pb"], "positions_angstrom": [[-14.917, 1.723, 5.5], [-11.934, 1.723, 5.5], [-13.425, -0.861, 5.5], [-8.95, 1.723, 5.5], [-10.442, -0.861, 5.5], [-5.967, 1.723, 5.5], [-7.458, -0.861, 5.5], [-2.983, 1.723, 5.5], [-4.475, 4.307, 5.5], [0.0, 1.723, 5.5], [-1.492, 4.307, 5.5], [-13.425, 0.862, 5.5], [-10.442, 0.862, 5.5], [-11.934, -1.722, 5.5], [-7.458, 0.862, 5.5], [-8.95, 3.446, 5.5], [-4.475, 0.862, 5.5], [-5.967, 3.446, 5.5], [-1.492, 0.862, 5.5], [-2.983, 3.446, 5.5], [-14.917, -1.722, 5.5], [-16.409, 0.862, 5.5], [-14.917, 0.0, 7.028], [-11.934, 0.0, 7.028], [-13.426, 2.584, 7.028], [-8.95, 0.0, 7.028], [-10.442, 2.584, 7.028], [-5.967, 0.0, 7.028], [-7.459, 2.584, 7.028], [-2.984, 0.0, 7.028], [-4.475, 2.584, 7.028], [-0.0, 0.0, 7.028], [-1.492, 2.584, 7.028], [-14.917, 1.722, 8.507], [-11.934, 1.722, 8.507], [-13.425, -0.861, 8.507], [-8.95, 1.722, 8.507], [-10.442, -0.861, 8.507], [-5.967, 1.722, 8.507], [-7.458, -0.861, 8.507], [-2.983, 1.722, 8.507], [-4.475, 4.306, 8.507], [0.0, 1.722, 8.507], [-1.492, 4.306, 8.507], [-13.425, 0.861, 8.507], [-10.442, 0.861, 8.507], [-11.934, -1.722, 8.507], [-7.459, 0.861, 8.507], [-8.95, 3.445, 8.507], [-4.475, 0.861, 8.507], [-5.967, 3.445, 8.507], [-1.492, 0.861, 8.507], [-2.983, 3.445, 8.507], [-14.917, -1.722, 8.507], [0.0, 3.445, 8.507], [-14.918, -0.002, 10.009], [-11.932, 0.004, 10.013], [-13.426, 2.585, 10.009], [-8.952, -0.003, 10.01], [-10.441, 2.586, 10.009], [-5.967, -0.001, 10.009], [-7.459, 2.58, 10.012], [-2.982, 0.003, 10.01], [-4.475, 2.586, 10.01], [-0.002, -0.005, 10.013], [-1.492, 2.582, 10.008], [-14.918, 1.717, 11.541], [-11.934, 1.731, 11.544], [-13.425, -0.855, 11.546], [-8.952, 1.718, 11.541], [-10.442, -0.855, 11.556], [-5.967, 1.723, 11.549], [-7.459, -0.871, 11.538], [-2.983, 1.728, 11.548], [-4.476, 4.311, 11.542], [-0.002, 1.711, 11.536], [-1.492, 4.306, 11.552], [-13.427, 0.865, 11.542], [-10.442, 0.864, 11.547], [-11.933, -1.711, 11.535], [-7.459, 0.854, 11.546], [-8.952, 3.439, 11.555], [-4.476, 0.868, 11.535], [-5.968, 3.441, 11.55], [-1.492, 0.856, 11.556], [-2.981, 3.451, 11.534], [-14.918, -1.729, 11.545], [-0.001, 3.436, 11.549], [-14.924, -0.012, 12.892], [-11.941, 0.017, 12.915], [-13.42, 2.594, 12.886], [-8.94, -0.001, 12.901], [-10.451, 2.584, 12.897], [-5.966, -0.004, 12.887], [-7.463, 2.57, 12.913], [-3.003, 0.003, 12.903], [-4.461, 2.596, 12.899], [0.01, 5.155, 12.918], [-1.491, 2.581, 12.896], [-7.295, 4.069, 15.226], [-4.809, 6.276, 15.21], [-11.873, 3.669, 15.216], [-9.565, 6.485, 15.24], [-16.573, 4.032, 15.23], [-14.254, 6.469, 15.224], [-18.907, 6.355, 15.231], [-6.261, 5.298, 18.06], [-3.887, 2.629, 17.978], [-10.925, 5.275, 18.034], [-8.59, 2.702, 18.03], [-15.624, 5.276, 18.056], [-13.265, 2.676, 18.006], [-17.986, 2.691, 18.05], [-6.243, 2.784, 20.67], [-3.899, 5.367, 20.67], [-10.931, 2.784, 20.67], [-8.587, 5.367, 20.67], [-15.62, 2.784, 20.67], [-13.275, 5.367, 20.67], [-17.964, 5.367, 20.67], [-6.243, 5.367, 23.147], [-3.899, 2.784, 23.147], [-10.931, 5.367, 23.147], [-8.587, 2.784, 23.147], [-15.62, 5.367, 23.147], [-13.275, 2.784, 23.147], [-17.964, 2.784, 23.147]]}, "work_of_adhesion_is_capped": "The calculated work to part is larger than the metal's own work of cohesion, so the work of adhesion is the latter. The work to part is the interface's, and a margin of under about 0.1 J/m² doesn't settle which would break first.", "run_times": ["search of a film's placings with PET-MAD (127 atoms): 96 s on 16 vCPUs (AMD EPYC).", "r²SCAN+rVV10 relaxation of a slab, 5 runs (28 to 127 atoms): 51 to 374 s each on 16 vCPUs (AMD EPYC, Intel Xeon)."]}